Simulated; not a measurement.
{"formula": "MnFeCo2", "space_group": "P4/mmm", "property": "phonon-limited electrical resistivity", "method": {"name": "Harmonic phonons and their coupling to each spin's electrons by linear response in PBEsol, without spin–orbit coupling, and then the Boltzmann equation with the spins held in the ground state's order, whose result our own script scales to the converged plasma energies", "program": "dft", "known_error": "It leaves out magnons and disorder of the spins, and in our tests it gave 0.24 to 0.79 times the measured resistivities of seven magnets that are ordered at 300 K, and Fe's current a polarisation of 21%, against 77% measured in a film (arXiv:2412.20531)."}, "notes": ["Its metals are perfectly ordered here, and a real alloy of them may not be. The resistivity is the ordered model's. Scattering by disorder is left out, and can far outweigh the phonons', so the disordered alloy's may be many times higher.", "The mesh of phonons stands for a supercell 11 Å wide.", "The resistivity that is given without an axis is the inverse of the conductivity's mean over directions, any mean free path is a mean too, and each plasma energy a root mean square.", "The current is shared between the spins by Ziman's formula, as if only phonons scattered, and no collision flipped a spin.", "Magnons and disorder of the spins are left out. They add to the resistivity and mix the two spins' currents, the more so the nearer the ordering temperature is, which isn't calculated here.", "A magnet's phonons are interpolated plainly, with no correction from the mesh for the Fermi surface, which can put λ a fifth or more off.", "These numbers are for spins that are held in order, which can itself make directions differ. If the real crystal orders only below 300 K, or not at all, then at 300 K its current isn't polarised, and any disordered moments may scatter more than the phonons do.", "It's in PBEsol since we don't run r²SCAN's linear response on magnets.", "The remaining notes are on the crystal's structure and ground state.", "r²SCAN puts the magnetic metals Cr, Fe and Co too low in energy beside many of their compounds, so one that has been made can seem unstable, most of all where that element is among its competing phases.", "r²SCAN can give a metal moments that are too large, or that the real one lacks, and can choose the wrong order."], "caution": "Some of these results are doubtful; see the notes after them.", "values": {"resistivity_300K_microohm_cm": 7.4, "resistivity_by_axis_300K_microohm_cm": {"a": 7.8, "c": 6.8}, "current_weighted_mean_free_path_300K_nm": 19, "currents_spin_polarisation_towards_the_majority_percent": 45, "largest_size_of_that_polarisation_along_any_direction_percent": 47, "carriers_by_spin": {"majority": {"plasma_energy_eV": 4.0, "states_at_fermi_level_per_eV_per_atom": 0.37, "electron_phonon_coupling_lambda": 0.15, "transport_electron_phonon_coupling": 0.16}, "minority": {"plasma_energy_eV": 2.1, "states_at_fermi_level_per_eV_per_atom": 0.11, "electron_phonon_coupling_lambda": 0.11, "transport_electron_phonon_coupling": 0.12}}}, "structure": {"cell": {"a": 4.023, "c": 2.838}, "sites": [["Mn", "1a", 0, 0, 0], ["Fe", "1c", 0.5, 0.5, 0], ["Co", "2e", 0, 0.5, 0.5]], "relaxed_in": "r²SCAN", "starting_structure": "a calculated one from the Alexandria database"}, "ground_state": {"method": "r²SCAN", "program": "dft", "energy_above_hull_meV_per_atom": 15, "magnetic_order": "ferromagnetic"}, "notes_on_the_results": {"notes": ["The values aren't for the structure given, but for the one to which it relaxes again in PBEsol, where its volume is 3.1% smaller. The moments within its atoms' spheres are 7% below the ground state's, and its net moment is 8.83 μB per formula unit, against the ground state's 9.07.", "Any mean free path isn't scaled to the converged plasma energies, and its convergence wasn't checked. With an eighth of the points on the mesh for the Fermi surface, the resistivity differs by up to 3%. For any spin that carries much of the current, the full mesh's density of states is within 3% of the converged one. The phonons' own mesh wasn't refined. At q = (0.5, 0, 0), q = (0.5, 0, 0.5), q = (0.5, 0.5, 0) and q = (0.5, 0.5, 0.5) in the reciprocal axes of the cell that is given, where a distortion would double the primitive cell, the phonons are merely interpolated, so an instability there could be missed."]}, "run_times": {"this_property": ["PBEsol single point (4 atoms, 180 k-points, spin-polarised): 4 s on 4 vCPUs (Intel Xeon).", "PBEsol relaxation (4 atoms, 784 k-points, spin-polarised, 6 steps): 12 s on 4 vCPUs (Intel Xeon).", "PBEsol relaxation (4 atoms, 4,608 k-points, spin-polarised, 6 steps): 20 s on 16 vCPUs (Intel Xeon).", "PBEsol DFPT electron–phonon coupling with its ground state and Boltzmann resistivity (4 atoms, 972 k-points, 36-point q-mesh, 18,432-point fine k- and q-mesh, spin-polarised): 18 min on 60 vCPUs (Intel Xeon).", "Together these used 18 vCPU-hours."]}}